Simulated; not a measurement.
{"property": "capture of carriers at a defect's level", "host": "SiGe, ordered as zinc blende (the real alloy is random)", "formula": "SiGe", "space_group": "F-43m", "defect": "a vacancy of Si next to an interstitial O", "symbol": "v_Si–O_i", "level": "(0/-1)", "series": ["Capture at the levels of v_Si–O_i in SiGe, ordered as zinc blende (the real alloy is random)", "Capture at the (0/-1) level of v_Si in SiGe, ordered as zinc blende (the real alloy is random), alone and with a neighbouring defect", "Capture at the (0/-1) level of O_i in SiGe, ordered as zinc blende (the real alloy is random), alone and with a neighbouring defect"], "method": "Every value is calculated by DFT, and not measured, in our plane-wave PAW DFT code. Each is under its method's name: the screened hybrid HSE06; DD-r²SCAN, which is r²SCAN with a share of 1/ε∞ = 0.081 of unscreened exact exchange; the middle-range hybrid HISS; or plain r²SCAN, whose gap is too narrow. The cell has 216 sites, on r²SCAN's lattice, with a shifted 2×2×2 k-mesh and smooth cutoffs centred on 510 eV (HSE06 and HISS) and 540 eV (DD-r²SCAN and r²SCAN). The defect's runs and the band edges take large frozen cores for Ge. Each charge's start came from a search of many sites, shapes and spins in r²SCAN and HSE06, on an earlier build. HSE06 relaxed those starts. To find two states that a downhill path joins, one charge's structure is then given the other charge and relaxed. Each method relaxed both states at those spins, and followed each along the line through the minima, with closed shells kept unpolarised. Lower electronic states were searched for at both minima's structures, and not at the other points. The points take a looser SCF tolerance than the default, which moved a test's energy by under 0.2 meV. Where the carrier leaves its orbital on the defect, the difference of the two curves is extended as a straight line. Levels have Kumagai and Oba's correction (Phys. Rev. B 89, 195205), and count from that method's own band edges. Cross-sections follow Alkauskas, Yan and Van de Walle (Phys. Rev. B 90, 075202), on each method's anharmonic curves. All take HSE06's electron–phonon coupling with the bands within 26 meV of the edge, uncorrected for the cell's charge, and a point charge's Sommerfeld factor at HSE06's harmonic mean mass. That analysis is by our own code. There is no spin–orbit coupling, dispersion term, vibrational entropy or narrowing of the gap by vibrations.", "lab_check": {"result": "This kind missed most of the marks that were set before it was compared with measurements. Only its levels passed. The figures are HSE06's, mostly for Si, Ge and GaN, and no gate oxide or silicon nitride was checked.", "levels": "Passed in HSE06 and DD-r²SCAN, and missed in the other two. 55 of 57 were found, and missed by 0.13 eV on average (10% of the gap), and by up to 0.67. DD-r²SCAN's missed by 0.13, HISS's by 0.18 and r²SCAN's by 0.28. Differences within a host missed by 0.14 eV, which is 90% of their mean size, though those over 0.2 eV had the right sign in 93% of pairs. The only three in oxides (Ga₂O₃ and ZnO) were all about 0.4 eV too shallow (34 to 71% of their depth). HSE06's gaps of GaN and AlN are 8% too narrow, and the other hybrids' 5 to 16% too wide. Oxides' gaps may be further off.", "relaxation_energies": "Missed. 20 were too large by 0.17 eV on average (53% of the measured mean), as an offset and not a factor, and the other hybrids' were larger still. In GaN about 0.07 eV of that comes from how the measured ones are defined. Changes within a host were good to 28%, and those over 0.1 eV had the right sign in 96% of pairs. Ten phonon energies were 37% too low, largely as they leave out the ions beyond the cell.", "light": "Missed. All 16 energies were too low, by 0.45 eV on average (17%; DD-r²SCAN's missed by 12% and HISS's by 11%) and by up to 1.3 in ZnO, though changes over 0.2 eV within a host all had the right sign. Ten widths in GaN were within 11% on average, but their order was unreliable.", "cross_sections": "Missed badly. 30 of 44 got a value. The 16 that release under three times their relaxation energy were off by a median factor of 10, and by up to 10⁵. The other 14 were off by a median factor of about 6,000, and by up to 10¹⁰ or more, nearly all too low, as were all 7 at attractive centres.", "barriers": "Missed. The cross-sections' own had a value for only 11, which missed by 0.02 eV on average, or as much as their size. Of the 16 classical barriers on the curves, 8 were under 0.1 eV, and the rest were 0.12 to 2.3 eV. So a high barrier or a small cross-section here doesn't show that the real capture is slow."}, "known_error": "A random sample, of 69 levels of 25 defects, was repeated in HSE06 in a cell about twice as large, at one k-point. In gaps over 2 eV the levels moved by 0.3% of the gap on average, the relaxation energies by 1.5% of their mean and the barriers by 5% of theirs. In narrower gaps those were 1.3%, 7% and 27%, the last mostly in a few cases. Cross-sections typically moved under twofold, but at worst by over 10⁵ (in Ge). By the later, fuller set of those repeats, about one in nine distances between the minima, and one in seven Huang–Rhys factors, moved by 10% or more. Searching 26 crossings in all coordinates changed their barriers by about 20% of their mean, and lowered 5 by over 0.1 eV. In a small cell, VASP's HSE06 repeated 172 sums of the two relaxation energies to 0.3% of their mean in the wider gaps, and to 0.5% in the narrower. In one more it ended in another electronic state, and was 55% higher. A barrier that rests on an extended curve is rough. Searching 61 defects again, with three times the random moves, found a lower state at 7 of their 183 stable charges (4%).", "definitions": "Q is the mass-weighted distance along the straight line from the higher charge's minimum (x = 0) to the lower's (x = 1). A charge's relaxation energy is its energy at the other's structure above its own minimum. Its phonon energy is from the cell's curvature along Q about that minimum, and its Huang–Rhys factor counts the phonons in its relaxation. A barrier on the curves is the least classical energy at which the two states meet, with the carrier at its band's edge. Tunnelling or a crossing off the line can make a real activation energy far lower, and a repulsive centre's field adds to it. Marcus's is (released − λ)²/4λ, for the mean relaxation energy λ, where the two are within twofold. A capture is inverted if it releases more than the final charge's relaxation energy. Light's energies are vertical ones, between the level and that band's edge. They're given where they lie in the gap and both charges keep the carrier on the defect, and don't show that it glows. A width is at half height, for a Gaussian. It takes one vibration along the line for all those in the cell, and so is narrower than they would give wherever soft and stiff ones both take part. A cross-section is for direct capture by many phonons alone, into one final structure, and is the coefficient over √(3kT/m), with the density-of-states mass. It leaves out capture through excited or hydrogen-like states, other vibrations, Auger capture and light, so a real one can be far larger. The carrier is taken to be in its band, though many oxides trap holes by themselves. A host's atom between the sites, with an empty site beside it, has sometimes just swung aside by about 1 Å, with its bonds whole. A small v is a vacancy.", "notes_with_values_in_HSE06_unless_they_name_another_method": ["Some of these results are doubtful; see the notes after them."], "band_gap_eV": {"HSE06": 1.09, "DD-r²SCAN": 1.1, "HISS": 1.35, "r²SCAN": 0.77}, "level_above_valence_band_eV": {"HSE06": 0.51, "DD-r²SCAN": 0.46, "HISS": 0.65, "r²SCAN": 0.33}, "distance_between_the_minima_u½Å": {"HSE06": 2.54, "DD-r²SCAN": 2.12, "HISS": 2.47, "r²SCAN": 1.91}, "longest_move_of_an_atom_Å": {"HSE06": 0.14, "DD-r²SCAN": 0.11, "HISS": 0.13, "r²SCAN": 0.1}, "states": [{"charge": 0, "net_spin_μB": 0, "structure_in_HSE06": "One O lies between the sites, with 1 Si at 1.64 Å and 1 Ge at 1.81 Å. A 4-fold site of Si is empty, 2.26 Å from the O. Of the host's other atoms, these have drawn together: Ge–Ge from 3.92 to 2.75 Å. Of the host's other atoms, these have drawn apart: Ge–Si from 2.40 to 3.26 Å.", "relaxation_energy_eV": {"HSE06": 0.12, "DD-r²SCAN": 0.1, "HISS": 0.14, "r²SCAN": 0.08}, "phonon_energy_meV": {"HSE06": 13, "DD-r²SCAN": 14, "HISS": 14, "r²SCAN": 14}, "Huang_Rhys_factor": {"HSE06": 9.6, "DD-r²SCAN": 7.3, "HISS": 10.0, "r²SCAN": 5.7}}, {"charge": -1, "net_spin_μB": 1, "structure_in_HSE06": "One O lies between the sites, with 1 Si at 1.63 Å and 1 Ge at 1.81 Å. A 4-fold site of Si is empty, 2.28 Å from the O. Of the host's other atoms, these have drawn together: Ge–Ge from 3.92 to 2.72 Å. Of the host's other atoms, these have drawn apart: Ge–Si from 2.40 to 3.27 Å.", "relaxation_energy_eV": {"HSE06": 0.14, "DD-r²SCAN": 0.11, "HISS": 0.15, "r²SCAN": 0.09}, "phonon_energy_meV": {"HSE06": 13, "DD-r²SCAN": 14, "HISS": 14, "r²SCAN": 14}, "Huang_Rhys_factor": {"HSE06": 10.0, "DD-r²SCAN": 7.8, "HISS": 10.0, "r²SCAN": 6.3}}], "electron_capture": {"reaction": "v_Si–O_i(0) + e⁻ → v_Si–O_i(-1)", "centre": "neutral", "energy_released_eV": {"HSE06": 0.58, "DD-r²SCAN": 0.64, "HISS": 0.7, "r²SCAN": 0.45}, "barrier_rests_on_an_extended_curve_in": "HSE06, DD-r²SCAN and r²SCAN", "barrier_on_the_curves_eV": {"HSE06": 0.35, "DD-r²SCAN": 0.57, "HISS": 0.53, "r²SCAN": 0.3}, "Marcus's_barrier_eV": {"HSE06": 0.39, "DD-r²SCAN": 0.66, "HISS": 0.54, "r²SCAN": 0.39}, "emitted_light_eV": {"HSE06": 0.44, "DD-r²SCAN": 0.53, "HISS": 0.55, "r²SCAN": 0.35}, "its_width_at_0_K_eV": {"HSE06": 0.1, "DD-r²SCAN": 0.1, "HISS": 0.11, "r²SCAN": 0.09}, "absorbed_light_that_frees_the_carrier_eV": {"HSE06": 0.7, "DD-r²SCAN": 0.74, "HISS": 0.84, "r²SCAN": 0.52}, "doubts_on_the_cross_section": "In HSE06 the capture releases over three times its relaxation energy, where one vibration gives far too little, and other routes usually take over.", "direct_multiphonon_cross_section_at_300_K_cm²": {"HSE06": 1.5e-19, "DD-r²SCAN": 2.8e-22, "HISS": 9.3e-22, "r²SCAN": 7.9e-19}, "its_range_among_the_hybrids_in_decades": 2.7, "in_HSE06": {"coupling_eV_per_u½Å": 0.0083, "coupling_taken_at": "v_Si–O_i(-1)", "Sommerfeld_factor_at_300_K": 1.0, "coefficient_at_300_K_cm³_per_s": 3e-12, "cross_section_cm²": {"150 K": 1.3e-22, "450 K": 3.7e-18}, "its_activation_energy_near_300_K_eV": 0.23}}, "hole_capture": {"reaction": "v_Si–O_i(-1) + h⁺ → v_Si–O_i(0)", "centre": "attractive", "energy_released_eV": {"HSE06": 0.51, "DD-r²SCAN": 0.46, "HISS": 0.65, "r²SCAN": 0.33}, "barrier_rests_on_an_extended_curve_in": "HSE06, DD-r²SCAN, HISS and r²SCAN", "barrier_on_the_curves_eV": {"HSE06": "0.4 to 0.6, by where the extension begins", "DD-r²SCAN": "0.4 to 0.7, by where the extension begins", "HISS": "0.5 to 1.2, by where the extension begins", "r²SCAN": "0.2 to 0.5, by where the extension begins"}, "Marcus's_barrier_eV": {"HSE06": 0.29, "DD-r²SCAN": 0.29, "HISS": 0.45, "r²SCAN": 0.18}, "emitted_light_eV": {"HSE06": 0.39, "DD-r²SCAN": 0.36, "HISS": 0.51, "r²SCAN": 0.25}, "its_width_at_0_K_eV": {"HSE06": 0.09, "DD-r²SCAN": 0.08, "HISS": 0.1, "r²SCAN": 0.07}, "absorbed_light_that_frees_the_carrier_eV": {"HSE06": 0.65, "DD-r²SCAN": 0.57, "HISS": 0.8, "r²SCAN": 0.42}, "no_cross_section": "The curves give none."}, "agreement_between_methods": {"the_level_lies": {"in the gap's lower half": "HSE06, DD-r²SCAN, HISS and r²SCAN"}, "the_electron's_capture_is": {"inverted": "HSE06, DD-r²SCAN, HISS and r²SCAN"}, "the_hole's_capture_is": {"inverted": "HSE06, DD-r²SCAN, HISS and r²SCAN"}, "range_of_λ_among_the_hybrids_as_percent_of_its_mean": 30}, "atoms_in_HSE06": {"orbital_that_takes_the_carrier": "By Löwdin's projections at x = 0.5 and one k-point, which can make like atoms differ, it has 26% on Ge2 (mostly p) and 20% on Ge3 (mostly p), and 17% on the half of the atoms that is furthest from the defect.", "bonds_and_near_distances_that_change_most_Å_from_0_to_-1": ["Ge2–Ge3 3.253 → 3.382", "Ge2–Ge4 3.729 → 3.627", "Ge4–Ge3 3.729 → 3.627", "Si3–Ge3 2.504 → 2.452", "Ge2–Si2 2.504 → 2.452", "Ge5–Si2 2.464 → 2.424", "Ge6–Si3 2.464 → 2.424", "Ge4–Ge1 2.748 → 2.716", "Ge6–Si4 2.439 → 2.415"], "shortest_distances_between_a_vacancy's_neighbours_Å": ["Ge–Ge 2.75 → 2.72 (3.92 in the perfect crystal)", "Ge–Ge 3.25 → 3.38 (3.92 in the perfect crystal)", "Ge–Ge 3.71 → 3.62 (3.92 in the perfect crystal)", "Ge–Ge 3.71 → 3.62 (3.92 in the perfect crystal)", "Ge–Ge 3.73 → 3.63 (3.92 in the perfect crystal)", "Ge–Ge 3.73 → 3.63 (3.92 in the perfect crystal)"], "columns": "atom | place at x = 0, in Å from the defect's middle | move to x = 1, in Å | moments at x = 0 and 1, in μB", "nearest_atoms": ["O1 | 0.12 -0.79 0.79 | 0.01 -0.01 0.01 | 0.00 0.01", "Si1 | -0.30 -1.91 1.91 | -0.01 -0.01 0.01 | 0.00 0.00", "Ge1 | 1.57 -0.02 0.02 | -0.02 0.01 -0.01 | 0.00 0.01", "Ge2 | -1.56 -0.37 -1.93 | 0.12 -0.04 -0.05 | 0.00 0.21", "Ge3 | -1.56 1.93 0.37 | 0.12 0.06 0.04 | 0.00 0.21", "Ge4 | 1.39 1.92 -1.92 | -0.03 -0.01 0.01 | 0.00 0.02", "Si2 | -0.15 -1.82 -3.42 | -0.03 -0.07 -0.07 | 0.00 0.06", "Si3 | -0.15 3.42 1.82 | -0.03 0.07 0.07 | 0.00 0.06", "Ge5 | -1.50 -3.28 -4.87 | 0.00 -0.05 -0.05 | 0.00 0.03", "Ge6 | -1.50 4.87 3.28 | 0.00 0.05 0.05 | 0.00 0.03", "Si4 | -0.13 6.30 4.71 | 0.00 0.03 0.03 | 0.00 0.02"]}, "curves_in_HSE06": {"columns": "x | Q in u½Å | the cell's energy in eV above its own minimum, of v_Si–O_i(0) | of v_Si–O_i(-1). Brackets mark a point that the curve leaves out, as one charge's electrons are changing their state there or before it, and a dash one that wasn't obtained.", "points": ["-4.50 | -11.46 | 2.598 | –", "-3.30 | -8.39 | 1.397 | –", "-2.16 | -5.50 | 0.601 | (1.203)", "-1.06 | -2.70 | 0.143 | 0.564", "0.00 | 0.00 | 0.000 | 0.135", "0.25 | 0.64 | 0.008 | 0.076", "0.50 | 1.27 | 0.031 | 0.034", "0.75 | 1.91 | 0.069 | 0.008", "1.00 | 2.54 | 0.122 | 0.000", "2.01 | 5.12 | 0.472 | 0.140", "3.10 | 7.89 | (1.038) | 0.591", "4.27 | 10.87 | – | 1.362", "5.64 | 14.36 | – | 2.642"]}, "host_crystal": {"primitive_cell_Å": ["2.7734 -2.7734 0.0000", "-2.7734 0.0000 -2.7734", "2.7734 2.7734 0.0000"], "supercell_matrix": [[3, 6, 3], [3, 0, 3], [3, 0, -3]], "nearest_image_Å": 16.6, "means_over_directions_in_HSE06": {"optical_permittivity": 12.37, "static_permittivity": 12.4}, "masses_of_one_band_and_valley_in_HSE06": {"electron": {"density_of_states": 0.33, "harmonic_mean": 0.26}, "hole": {"density_of_states": 0.46, "harmonic_mean": 0.16}}}, "notes_on_the_results": {"notes_with_values_in_HSE06_unless_they_name_another_method": ["The search for starts, in HSE06 or r²SCAN, met a state well under its own lowest v_Si–O_i(0), at this charge or another, in which the host had rearranged further or another defect had formed. That state wasn't taken as a start.", "The search for starts, in HSE06 or r²SCAN, met a state well under its own lowest v_Si–O_i(-1), at this charge or another, in which the host had rearranged further or another defect had formed. That state wasn't taken as a start.", "In HISS the range of the hole's barrier includes an extension from a point at which two orbitals seem to mix, which tends to be too high."]}, "run_times": ["HSE06 relaxation and search for lower electronic states in our DFT code, 3 runs (216 atoms): 51 to 80 s each on one H100.", "HSE06 in our DFT code: both charges' relaxations, the points of both curves, and the searches for lower electronic states (216 atoms): 610 s on one H100.", "HSE06 relaxation of the perfect supercell, and band edges in the primitive cell, in our DFT code (216 atoms): 23 s on one H200.", "HSE06 electron–phonon couplings with the band edges in our DFT code (216 atoms): 615 s on one H100.", "DD-r²SCAN in our DFT code: both charges' relaxations, the points of both curves, and the searches for lower electronic states (216 atoms): 935 s on one H100.", "DD-r²SCAN relaxation of the perfect supercell, and band edges in the primitive cell, in our DFT code (216 atoms): 26 s on one H100.", "HISS in our DFT code: both charges' relaxations, the points of both curves, and the searches for lower electronic states (216 atoms): 738 s on one H100.", "HISS relaxation of the perfect supercell, and band edges in the primitive cell, in our DFT code (216 atoms): 33 s on one H100.", "r²SCAN in our DFT code: both charges' relaxations, the points of both curves, and the searches for lower electronic states (216 atoms): 5,805 s on 32 vCPUs (Intel Xeon 6975P-C).", "r²SCAN relaxation of the perfect supercell, and band edges in the primitive cell, in our DFT code (216 atoms): 223 s on 32 vCPUs (Intel Xeon)."]}